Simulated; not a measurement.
{"formula": "LaMg3Bi3", "space_group": "R-3", "property": "infrared spectrum", "method": {"name": "r²SCAN+rVV10, from the harmonic vibrations at Γ and the Born charges, with the response to a field in r²SCAN", "program": "dft", "known_error": "In our tests of r²SCAN on 200 measured infrared and Raman lines of 41 crystals, half of the frequencies were within 1.6% and nine in ten within 7%, soft ones worst, but no intensity was compared with a measurement."}, "notes": ["By symmetry, the optical modes are 7Ag + 7Eg, seen in Raman spectra alone; and 6Au + 6Eu, seen in infrared spectra alone.", "Only a few kinds of bond are examined in naming a mode's motion, so it may also stretch others.", "The lines are at their harmonic, transverse frequencies. Stability away from Γ wasn't calculated. Intensities are areas, averaged over directions and for a mole of the formula as it's written. A relative one has the largest as 100, and is null where symmetry forbids the line. Brackets give the direction of the field that is absorbed. Only the main shares of the kinetic energy are given.", "The values leave out spin–orbit coupling.", "The remaining notes are on the crystal's structure and ground state.", "Without spin–orbit coupling, the gap in r²SCAN+rVV10 of a compound of Pb, Bi or Po can be far wider than the real one, as it is in PbTe and Bi₂Te₃.", "With spin–orbit coupling a gap in r²SCAN+rVV10 is usually too narrow, so it needn't be nearer the real one than the gap without."], "structure": {"cell": {"a": 8.25, "c": 22.95}, "sites": [["La", "6c", 0, 0, 0.1663], ["Mg", "18f", 0.0022, 0.3343, 0.6235], ["Bi", "18f", 0.0014, 0.3319, 0.42]], "relaxed_in": "r²SCAN+rVV10", "starting_structure": "a guess, made by putting other elements into another crystal's structure, and relaxing or resizing it with learned potentials"}, "values": {"infrared_active_lines": 12, "strongest_line_cm-1": 203, "its_intensity_km_per_mol": 924, "total_intensity_km_per_mol": 2073, "highest_polar_longitudinal_frequency_cm-1": 241, "lines": [{"frequency_cm-1": 45, "symmetry": "Eg", "relative_intensity": null, "raman_active": true, "kinetic_energy": "Bi 92%"}, {"frequency_cm-1": 47, "symmetry": "Ag", "relative_intensity": null, "raman_active": true, "kinetic_energy": "Bi 89%"}, {"frequency_cm-1": 56, "symmetry": "Au (∥ c)", "relative_intensity": 0, "raman_active": false, "kinetic_energy": "Bi 89%"}, {"frequency_cm-1": 58, "symmetry": "Eu (⊥ c)", "relative_intensity": 2, "raman_active": false, "kinetic_energy": "Bi 84%"}, {"frequency_cm-1": 62, "symmetry": "Eg", "relative_intensity": null, "raman_active": true, "kinetic_energy": "Bi 82%"}, {"frequency_cm-1": 67, "symmetry": "Ag", "relative_intensity": null, "raman_active": true, "kinetic_energy": "La 59%, Bi 40%"}, {"frequency_cm-1": 76, "symmetry": "Eg", "relative_intensity": null, "raman_active": true, "kinetic_energy": "Bi 73%, La 24%"}, {"frequency_cm-1": 83, "symmetry": "Eu (⊥ c)", "relative_intensity": 3, "raman_active": false, "kinetic_energy": "Bi 87%"}, {"frequency_cm-1": 83, "symmetry": "Au (∥ c)", "relative_intensity": 0, "raman_active": false, "kinetic_energy": "Bi 88%"}, {"frequency_cm-1": 93, "symmetry": "Ag", "relative_intensity": null, "raman_active": true, "kinetic_energy": "Bi 95%"}, {"frequency_cm-1": 96, "symmetry": "Ag", "relative_intensity": null, "raman_active": true, "kinetic_energy": "Bi 58%, La 36%"}, {"frequency_cm-1": 102, "symmetry": "Eu (⊥ c)", "relative_intensity": 24, "raman_active": false, "kinetic_energy": "La 60%, Bi 37%"}, {"frequency_cm-1": 104, "symmetry": "Au (∥ c)", "relative_intensity": 42, "raman_active": false, "kinetic_energy": "La 72%, Bi 26%"}, {"frequency_cm-1": 114, "symmetry": "Eg", "relative_intensity": null, "raman_active": true, "kinetic_energy": "La 59%, Bi 39%"}, {"frequency_cm-1": 177, "symmetry": "Eg", "relative_intensity": null, "raman_active": true, "kinetic_energy": "Mg 96%", "motion": "stretches Mg–Bi"}, {"frequency_cm-1": 184, "symmetry": "Eu (⊥ c)", "relative_intensity": 3, "raman_active": false, "kinetic_energy": "Mg 96%", "motion": "stretches Mg–Bi"}, {"frequency_cm-1": 191, "symmetry": "Au (∥ c)", "relative_intensity": 3, "raman_active": false, "kinetic_energy": "Mg 88%", "motion": "stretches Mg–Bi"}, {"frequency_cm-1": 193, "symmetry": "Ag", "relative_intensity": null, "raman_active": true, "kinetic_energy": "Mg 88%", "motion": "stretches Mg–Bi"}, {"frequency_cm-1": 203, "symmetry": "Eu (⊥ c)", "relative_intensity": 100, "raman_active": false, "kinetic_energy": "Mg 89%", "motion": "stretches Mg–Bi"}, {"frequency_cm-1": 207, "symmetry": "Ag", "relative_intensity": null, "raman_active": true, "kinetic_energy": "Mg 99%", "motion": "stretches Mg–Bi"}, {"frequency_cm-1": 220, "symmetry": "Au (∥ c)", "relative_intensity": 23, "raman_active": false, "kinetic_energy": "Mg 92%", "motion": "stretches Mg–Bi"}, {"frequency_cm-1": 222, "symmetry": "Ag", "relative_intensity": null, "raman_active": true, "kinetic_energy": "Mg 95%", "motion": "stretches Mg–Bi"}, {"frequency_cm-1": 223, "symmetry": "Eg", "relative_intensity": null, "raman_active": true, "kinetic_energy": "Mg 93%", "motion": "stretches Mg–Bi"}, {"frequency_cm-1": 229, "symmetry": "Au (∥ c)", "relative_intensity": 17, "raman_active": false, "kinetic_energy": "Mg 91%", "motion": "stretches Mg–Bi"}, {"frequency_cm-1": 237, "symmetry": "Eu (⊥ c)", "relative_intensity": 7, "raman_active": false, "kinetic_energy": "Mg 97%", "motion": "stretches Mg–Bi"}, {"frequency_cm-1": 245, "symmetry": "Eg", "relative_intensity": null, "raman_active": true, "kinetic_energy": "Mg 95%", "motion": "stretches Mg–Bi"}]}, "ground_state": {"method": "r²SCAN+rVV10", "program": "dft", "energy_above_hull_meV_per_atom": 0, "magnetic_order": "none"}, "notes_on_the_results": {"notes": ["The Born charges, as means over directions and each element's atoms, are 4.22 for La, 1.80 for Mg and −3.20 for Bi. A line's dipole needn't follow from the mean Born charges, since their principal values run from 1.29 to 2.24 for Mg and from −4.05 to −1.84 for Bi."]}, "run_times": {"this_property": ["r²SCAN+rVV10 finite-difference Γ-point phonons with their ground state (14 atoms, 4×4×4 k-mesh): 2.3 min on 16 vCPUs (AMD EPYC).", "r²SCAN DFPT permittivity and Born charges with their ground state (14 atoms, 4×4×4 k-mesh, 6×6×6 k-mesh for the density and further k-points of its own for the field's response): 2.8 min on 16 vCPUs (AMD EPYC).", "Together these used 81 vCPU-minutes."]}}